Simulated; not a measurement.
{"formula": "Tl2SnCl2F2", "space_group": "I4/mmm", "property": "refractive index and optical absorption", "method": {"name": "r²SCAN+rVV10 by independent particles, moved to HSE06's gap, without excitons, local fields, phonons or spin–orbit coupling", "program": "dft", "known_error": "In our tests on 54 crystals with direct gaps over 1.2 eV, it missed the refractive index measured below the gap by 3% on average, while Abbe numbers were about a quarter too high, and absorption near the edge was often only half the measured."}, "notes": ["If p, d or f levels of Tl form a band edge, spin–orbit coupling mixes them, which can shrink the spread between polarisations.", "The onsets share the error of HSE06's gap. In our tests on ten halides of Tl or Pb, HSE06 without spin–orbit coupling missed the measured gap by 0.3 eV on average, either way.", "In our tests on five halides of Tl or Pb, HSE06's gap with the coupling was 0.4 to 1.0 eV narrower than the measured one.", "Coordinates of k are in the reciprocal axes of the conventional cell.", "The remaining notes are on the crystal's structure and ground state.", "Without spin–orbit coupling, the gap in r²SCAN+rVV10 of a halide of Tl or Pb is typically about 10% too narrow.", "With spin–orbit coupling a gap in r²SCAN+rVV10 is usually too narrow, so it needn't be nearer the real one than the gap without."], "caution": "Some of these results are doubtful; see the notes after them.", "values": {"refractive_index_at_long_wavelengths": 2.16, "electronic_permittivity": 4.66, "refractive_index_at_589_nm": 2.33, "refractive_index_at_589_nm_by_polarisation": {"across c": 2.25, "along c": 2.47}, "birefringence_at_long_wavelengths": 0.188, "birefringence_at_589_nm": 0.223, "abbe_number": null, "onset_of_direct_absorption_at_1_per_μm_eV": 2.67, "onset_above_band_gap_eV": 0.33, "onset_of_direct_absorption_at_10_per_μm_eV": 2.83, "direct_absorption_at_589_nm_per_μm": 0, "efficiency_of_an_ideal_solar_cell_0.5_μm_thick_by_direct_absorption_percent": 7.9}, "structure": {"cell": {"a": 4.603, "c": 16.309}, "sites": [["Tl", "4e", 0, 0, 0.3632], ["Sn", "2a", 0, 0, 0], ["Cl", "4e", 0, 0, 0.1775], ["F", "4c", 0, 0.5, 0]], "relaxed_in": "r²SCAN+rVV10", "starting_structure": "a calculated one from the Alexandria database"}, "ground_state": {"method": "r²SCAN+rVV10", "program": "dft", "energy_above_hull_meV_per_atom": 92, "magnetic_order": "none"}, "notes_on_the_results": {"notes": ["Every transition is moved up by 0.55 eV, which makes the least direct gap 2.67 eV, as in HSE06. The band gap in HSE06 is 2.34 eV, and without phonons nothing is absorbed between the two.", "The transition across r²SCAN+rVV10's least direct gap, at the zone-boundary point k = (0.5, 0.5, 0), is allowed: its Kane energy 2|p|²/m is 2.18 eV, as a mean over polarisations (3.3 across c and 0.00 along c).", "Some polarisation reaches 1 per μm at 2.67 eV, and at 2.79 eV all of them do, a spread of 0.12 eV. By axis, it is first reached at 2.67 eV across c and 2.79 eV along c.", "Up to 10 eV, the mean ε₂, smoothed by 0.1 eV, has peaks of 3.7 at 3.6 eV and 7.8 at 6.8 eV.", "The mean index rises by 0.2231 from 656 to 486 nm, for an Abbe number of 5.9, which doesn't count, since the crystal absorbs at or near those wavelengths.", "Sunlight (AM1.5G) offers 8.3 mA/cm² above the band gap of 2.34 eV, of which a film 500 nm thick on a mirror, with no reflection at its front, absorbs 4.3 by direct transitions. With only the radiative loss of a perfect absorber with that gap, a film's efficiency would be 7.9%. With so indirect a gap a real film also absorbs with a phonon's help, as silicon does, and could be far more efficient.", "Spin–orbit coupling, which is left out, narrows the least direct gap by 0.19 eV, and may move the onsets by as much."]}, "run_times": {"this_property": ["HSE06 single point with band energies (7 atoms, 75 k-points, bands at 5 k-points): 14 s on 16 vCPUs (Intel Xeon).", "r²SCAN+rVV10 single point with independent-particle optics (7 atoms, 100 k-points, 50-point k-mesh for the optics, 67 bands, k·p interpolation between the k-points): 18 s on 4 vCPUs (Intel Xeon).", "r²SCAN+rVV10 single point with independent-particle optics (7 atoms, 100 k-points, 1 k-point for the optics, 13 empty bands): 11 s on 4 vCPUs (Intel Xeon).", "Together these used 5.7 vCPU-minutes."]}}